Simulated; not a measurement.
{"series": "added HBr (1 for each (1×1) cell), on bare (110) faces of the class: compound semiconductor", "what_changes": "the material, and with it the slab's cell and thickness", "about": "These values are gathered from the members' own records, and the series may have further members that aren't given here. A pair of members is compared in the methods that have both. The methods disagree on it if two put it in opposite orders, each by more than any stated margin, and it's otherwise too close to tell if one is within that margin. Signs are counted likewise. A percentage is null where the mean size is within the margin. Agreement between methods doesn't show that they're right.", "quantities": [{"quantity": "the mean energy of HBr(g) → HBr(surface, split or whole), in eV", "methods_and_checks": ["r²SCAN+rVV10, on the lowest structures that a search on learned potentials and DFT's relaxations found. A mean or a change counts from the starting surface. RPBE, rev-vdW-DF2 and HSE06 are single points on the r²SCAN+rVV10 structures and lattice, and of those only rev-vdW-DF2 has dispersion. The cell keeps the untreated lattice, so a modified layer can be strained. Energies have no zero-point, thermal or spin–orbit terms, and none is a barrier. Against measurements, r²SCAN+rVV10 overbound atoms on metals by a mean 12% of their bonds (28% for halogens), where RPBE erred by 5%, and its shifts of levels were off by 38%. Both missed our marks. No binding energy was checked on a semiconductor."], "members": [{"member": "bare GaAs(110), at 4.4 per nm²", "note": "The added atoms lie on the surface, and break none of its back bonds. Still whole: 0 of the 6 HBr.", "r²SCAN+rVV10": -1.65, "RPBE": -0.9, "rev-vdW-DF2": -1.39, "HSE06": -1.35}, {"member": "bare InP(110), at 4.1 per nm²", "note": "The added atoms lie on the surface, and break none of its back bonds. Still whole: 0 of the 6 HBr.", "r²SCAN+rVV10": -1.94, "RPBE": -1.27, "rev-vdW-DF2": -1.72, "HSE06": -1.66}], "agreement": {"margin": 0.03, "all methods": {"on_each_member's_sign": {"agree": 2, "disagree": 0}, "on_each_pair's_order": {"agree": 1, "disagree": 0}}, "RPBE against r²SCAN+rVV10": {"on_each_member's_sign": {"agree": 2, "disagree": 0}, "on_each_pair's_order": {"agree": 1, "disagree": 0}, "mean_difference": 0.71, "mean_absolute_difference_as_percent_of_the_mean_size": 39.6, "mean_absolute_difference_in_changes_between_members_as_percent_of_their_mean_size": 27.6}, "rev-vdW-DF2 against r²SCAN+rVV10": {"on_each_member's_sign": {"agree": 2, "disagree": 0}, "on_each_pair's_order": {"agree": 1, "disagree": 0}, "mean_difference": 0.24, "mean_absolute_difference_as_percent_of_the_mean_size": 13.4, "mean_absolute_difference_in_changes_between_members_as_percent_of_their_mean_size": 13.8}, "HSE06 against r²SCAN+rVV10": {"on_each_member's_sign": {"agree": 2, "disagree": 0}, "on_each_pair's_order": {"agree": 1, "disagree": 0}, "mean_difference": 0.29, "mean_absolute_difference_as_percent_of_the_mean_size": 16.2, "mean_absolute_difference_in_changes_between_members_as_percent_of_their_mean_size": 6.9}}}, {"quantity": "the rise of the vacuum level over the slab's inside, in eV", "methods_and_checks": ["r²SCAN+rVV10, on the lowest structures that a search on learned potentials and DFT's relaxations found. A mean or a change counts from the starting surface. RPBE, rev-vdW-DF2 and HSE06 are single points on the r²SCAN+rVV10 structures and lattice, and of those only rev-vdW-DF2 has dispersion. The cell keeps the untreated lattice, so a modified layer can be strained. Energies have no zero-point, thermal or spin–orbit terms, and none is a barrier. Against measurements, r²SCAN+rVV10 overbound atoms on metals by a mean 12% of their bonds (28% for halogens), where RPBE erred by 5%, and its shifts of levels were off by 38%. Both missed our marks. No binding energy was checked on a semiconductor."], "members": [{"member": "bare GaAs(110), at 4.4 per nm²", "r²SCAN+rVV10": 0.91, "RPBE": 0.96, "rev-vdW-DF2": 0.92, "HSE06": 0.99}, {"member": "bare InP(110), at 4.1 per nm²", "r²SCAN+rVV10": 1.07, "RPBE": 1.09, "rev-vdW-DF2": 1.06, "HSE06": 1.15}], "agreement": {"margin": 0.03, "all methods": {"on_each_member's_sign": {"agree": 2, "disagree": 0}, "on_each_pair's_order": {"agree": 1, "disagree": 0}}, "RPBE against r²SCAN+rVV10": {"on_each_member's_sign": {"agree": 2, "disagree": 0}, "on_each_pair's_order": {"agree": 1, "disagree": 0}, "mean_difference": 0.035, "mean_absolute_difference_as_percent_of_the_mean_size": 3.5, "mean_absolute_difference_in_changes_between_members_as_percent_of_their_mean_size": 18.7}, "rev-vdW-DF2 against r²SCAN+rVV10": {"on_each_member's_sign": {"agree": 2, "disagree": 0}, "on_each_pair's_order": {"agree": 1, "disagree": 0}, "mean_difference": 0.0, "mean_absolute_difference_as_percent_of_the_mean_size": 1.0, "mean_absolute_difference_in_changes_between_members_as_percent_of_their_mean_size": 12.5}, "HSE06 against r²SCAN+rVV10": {"on_each_member's_sign": {"agree": 2, "disagree": 0}, "on_each_pair's_order": {"agree": 1, "disagree": 0}, "mean_difference": 0.08, "mean_absolute_difference_as_percent_of_the_mean_size": 8.1, "mean_absolute_difference_in_changes_between_members_as_percent_of_their_mean_size": 0.0}}}]}